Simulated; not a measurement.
{"formula": "Ba2BiInO6", "space_group": "Fm-3m", "property": "surface energy and work function", "of": {"face": "(1 1 1)", "termination": "half a plane of Bi, with BaO3 at 1.21 Å beneath it as cut"}, "method": {"name": "r²SCAN on a slab", "program": "dft", "known_error": "In our r²SCAN tests, work functions were 0.2 eV too low on average and up to 0.7 (37 faces of 16 crystals), and five elements' mean surface energies within 21% of measurement; compounds' are untested."}, "notes": ["The surface stress is rough: in our test on one face of a metal, it went from 0.8 to 1.9 N/m with the mesh and the thickness.", "The cut leaves half of one plane on each side, and a face that ends in a whole plane can have very different values.", "The cut breaks 19.3 Ba–O (2.99 Å) and 9.7 Bi–O (2.09 Å) bonds per nm², for the two new faces together.", "The slab is bare and stoichiometric. A learned potential (PET-OMat) chose its cut and starting positions, from which r²SCAN relaxed it, with its middle held. A reconstruction may have been missed, and no other thickness was tried.", "The values leave out spin–orbit coupling.", "The remaining notes are on the crystal's structure and ground state.", "The ground state's two gaps alone don't show whether spin–orbit coupling has inverted the bands.", "The gap of an oxide of Zn, Cd, In or tetravalent Sn in r²SCAN is often half the real one."], "caution": "Some of these results are doubtful; see the notes after them.", "values": {"surface_energy_J_per_m2": 1.56, "work_function_eV": 4.68, "tensile_surface_stress_averaged_over_directions_N_per_m": 0.7, "outer_atoms_move_out_from_slab_middle_A": {"Bi": -0.01}}, "structure": {"cell": {"a": 8.463}, "sites": [["Ba", "8c", 0.25, 0.25, 0.25], ["Bi", "4a", 0, 0, 0], ["In", "4b", 0.5, 0.5, 0.5], ["O", "24e", 0.247, 0, 0]], "relaxed_in": "r²SCAN", "starting_structure": "a calculated one from the Materials Cloud three-dimensional crystals database, as copied in the data set Massive Atomic Diversity", "slab": {"atoms": 60, "thickness_A": 14.7, "surface_cell": {"a": 5.98, "b": 10.37, "gamma": 90.0}}}, "ground_state": {"method": "r²SCAN", "program": "dft", "energy_above_hull_meV_per_atom": 0, "magnetic_order": "none"}, "notes_on_the_results": {"notes": ["Another cut of this face, which the learned potential puts about as low or lower, wasn't calculated to the end or failed a check."]}, "run_times": {"this_property": ["The learned potential PET-OMat, first guess at the structure, which DFT may not use (10 atoms): 12 s on 4 vCPUs (Intel Xeon).", "The learned potential PET-OMat, screening and relaxations of candidate slabs, 3 runs (at most 112 atoms): from 87 s (1 face) to 5.8 min (8 faces) on 16 vCPUs, summing to 11 min.", "r²SCAN relaxation in a fixed cell, 4 runs (cell with vacuum): from 23 s (30 atoms, 49 k-points, 5 steps) to 1.8 min (60 atoms, 28 k-points, 7 steps) on 16 vCPUs (AMD EPYC), summing to 4.4 min.", "r²SCAN single point, 5 runs: from 34 s (30 atoms, 100 k-points, cell with vacuum) to 1.9 min (60 atoms, 60 k-points, cell with vacuum) on 16 vCPUs (AMD EPYC), summing to 6.4 min.", "r²SCAN single point, 2 runs (10 atoms): 1.8 min (1,600 k-points) and 3.0 min (1,540 k-points) on 4 vCPUs (AMD EPYC).", "r²SCAN single point with band energies (40 atoms, 70 k-points, bands at 22 k-points, cell with vacuum): 85 s on 16 vCPUs (Intel Xeon).", "Together these used 6.5 vCPU-hours.", "These runs were for 4 cuts of its faces together."]}}